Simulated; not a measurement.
{"formula": "C18H12O4S4", "space_group": "P-1", "property": "relaxed structure and formation energy", "method": {"name": "r²SCAN+rVV10", "program": "dft", "known_error": "On molecular and organic crystals with hydrogen in our tests, none with a Hubbard U, it put 14 formation energies 0.1 eV per atom below their measured enthalpies, and made volumes 5% too small, on average. Its competing phases and elements may have used any of our builds. Put on one zero, their energies agreed within 0.13 meV per atom in nine of ten, but about one magnetic run in fifty ended in another state."}, "notes": ["The hull is built from a list of measured and predicted phases of these elements, in the same method. Most of those were relaxed by a learned potential and then loosely by DFT, which in a few left the potential's cell as it was.", "The formation energy leaves out zero-point energy, which matters with so much hydrogen.", "The cohesive energy is relative to free atoms, and not to free molecules.", "An organic compound can lie far above the hull and still keep, since its bonds change only over high barriers.", "The groups are judged by their atoms' distances, and leave out bonds to metals.", "A label such as C1 counts that element's sites, in the structure's order.", "The formation energy is relative to graphite, H₂ molecules, O₂ molecules and orthorhombic S₈.", "Our list of phases has no other structure of this formula, so none was compared.", "In a crystal of molecules, the gap in r²SCAN+rVV10 was typically 35 to 45% narrower than by G₀W₀ in our tests."], "values": {"formation_energy_eV_per_atom": -0.139, "energy_above_hull_meV_per_atom": 232, "cohesive_energy_eV_per_atom": 5.15, "band_gap_eV": 2.34, "gap_is_direct": false, "least_direct_gap_eV": 2.53, "density_g_per_cm3": 1.73, "volume_Å3_per_atom": 10.64, "magnetic_order": "none", "covalent_groups_of_non_metals_per_formula_unit": {"C18H12O4S4": 1}, "dimensions_of_bonding": 0, "is_polar": false, "nearest_neighbours_Å": {"C–H": 1.08, "C–O": 1.22, "C–C": 1.36, "C–S": 1.71}, "neighbours": {"C1 and C9": "1 H at 1.08 Å and 2 C at 1.36 to 1.42 Å (C–C–C 111 to 113°)", "C2": "3 C (1 at 1.39, 1 at 1.42 and 1 at 1.47 Å)", "C3": "2 O at 1.22 and 1.34 Å and 1 C at 1.47 Å", "C4": "1 H at 1.08 Å, 1 C at 1.36 Å and 1 S at 1.71 Å (C–C–S 111°)", "C5, C6 and C7": "2 C at 1.38 to 1.45 Å (114 to 134° apart) and 1 S at 1.72 to 1.75 Å", "C8": "3 H at 1.09 Å and 1 O at 1.43 Å", "H1, H2, H3, H4, H5 and H6": "1 C at 1.08 to 1.09 Å", "O1": "1 C at 1.22 Å", "O2": "2 C at 1.34 and 1.43 Å (116° apart)", "S1 and S2": "2 C at 1.71 to 1.75 Å (91 to 93° apart)"}, "lowest_mixture_of_other_formulas": [{"formula": "C", "share_of_atoms": 0.447}, {"formula": "H2O", "space_group": "R-3", "share_of_atoms": 0.316, "formation_energy_eV_per_atom": -1.067, "structure_is_from": "the Materials Project"}, {"formula": "CH4", "space_group": "I-43m", "share_of_atoms": 0.132, "formation_energy_eV_per_atom": -0.258, "structure_is_from": "the Materials Project"}, {"formula": "S", "share_of_atoms": 0.105}], "energy_above_that_mixture_meV_per_atom": 232}, "measured": ["Measured at 170 K: a = 6.066 Å, b = 7.253 Å, c = 10.814 Å, α = 72.49°, β = 86.29° and γ = 69.21° (Li et al., Chemistry of Materials, 2020; COD 4003484). The relaxed volume is 4.6% smaller. In the measured cell, the relaxed fractional coordinates put every atom but H within 0.13 Å of its measured place, and every H within 0.30 Å. A measured place of H is often rough, above all where it was found with X-rays, which hardly see H and put it too near the atom that it is bonded to.", "Measured: volume 11.15 Å³/atom (170 K, diffraction)."], "structure": {"cell": {"a": 6.011, "b": 7.167, "c": 10.458, "alpha": 73.2, "beta": 86.38, "gamma": 69.71}, "sites": [["C", "2i", 0.0399, 0.395, 0.1778], ["C", "2i", 0.0604, 0.1825, 0.2089], ["C", "2i", 0.0947, 0.8907, 0.852], ["C", "2i", 0.2128, 0.4248, 0.2395], ["C", "2i", 0.2533, 0.0522, 0.2957], ["C", "2i", 0.3387, 0.8314, 0.3635], ["C", "2i", 0.3976, 0.4935, 0.5339], ["C", "2i", 0.4186, 0.7835, 1.0033], ["C", "2i", 0.4297, 0.3006, 0.6296], ["H", "2i", 0.0949, 0.4796, 0.8898], ["H", "2i", 0.2359, 0.5702, 0.2327], ["H", "2i", 0.2929, 0.2561, 0.6898], ["H", "2i", 0.3193, 0.8814, 0.0648], ["H", "2i", 0.4637, 0.3638, 0.935], ["H", "2i", 0.482, 0.1364, 0.0689], ["O", "2i", 0.0776, 0.0709, 0.8338], ["O", "2i", 0.2595, 0.7305, 0.9353], ["S", "2i", 0.161, 0.7201, 0.4763], ["S", "2i", 0.4019, 0.1951, 0.3363]], "relaxed_in": "r²SCAN+rVV10", "before_relaxation": {"source": "a measured one from the Crystallography Open Database", "space_group": "P-1", "cell": {"a": 6.066, "b": 7.253, "c": 10.814, "alpha": 72.49, "beta": 86.29, "gamma": 69.21}, "sites": [["C", "2i", 0.0379, 0.3957, 0.1826], ["C", "2i", 0.0618, 0.1818, 0.2145], ["C", "2i", 0.0892, 0.8937, 0.844], ["C", "2i", 0.2018, 0.4253, 0.2444], ["C", "2i", 0.2514, 0.0564, 0.3006], ["C", "2i", 0.3397, 0.8325, 0.3683], ["C", "2i", 0.3994, 0.4957, 0.5337], ["C", "2i", 0.4111, 0.7911, 0.9922], ["C", "2i", 0.4293, 0.3005, 0.6278], ["H", "2i", 0.0787, 0.4976, 0.8749], ["H", "2i", 0.2103, 0.5541, 0.2356], ["H", "2i", 0.3112, 0.2678, 0.6788], ["H", "2i", 0.3208, 0.8875, 0.0369], ["H", "2i", 0.485, 0.3306, 0.9466], ["H", "2i", 0.4976, 0.1469, 0.0712], ["O", "2i", 0.0694, 0.0719, 0.823], ["O", "2i", 0.2525, 0.7352, 0.9279], ["S", "2i", 0.1644, 0.7235, 0.4793], ["S", "2i", 0.393, 0.1976, 0.3415]]}}, "notes_on_the_results": {"notes": ["DFT reaches this structure both by itself and after a learned potential has taken the relaxation's first steps. No distortion of lower symmetry was looked for, except any that an order of spins or orbitals brings, so the crystal may be unstable against one.", "The strongest bonds, judged by their lengths, form separate C₁₈H₁₂O₄S₄ groups, and the shortest contact between those is H–H at 2.11 Å. Between atoms other than H it is C–O at 3.30 Å.", "No moments survive from a start with parallel spins.", "The band gap is indirect, from the zone-boundary point k = (0.5, 0.5, 0.5) to the zone-boundary point k = (0.5, 0, −0.5). The least direct gap lies at the zone-boundary point k = (0.5, 0.5, 0.5). Here k is in the reciprocal axes of the conventional cell."]}, "run_times": {"relaxation_and_ground_state": ["The learned potential PET-MAD, first guess at the structure, which DFT may not use (38 atoms): 33 s on 4 vCPUs (AMD EPYC).", "r²SCAN+rVV10 single point, 2 runs (38 atoms, 24 k-points, spin-polarised): 8 to 11 s each on 16 vCPUs.", "r²SCAN+rVV10 relaxation, 5 runs (38 atoms): from 6 s (24 k-points, 2 steps) to 59 s (24 k-points, 14 steps) on 16 vCPUs, summing to 2.0 min.", "r²SCAN+rVV10 single point with band energies, 3 runs (38 atoms, 24 k-points): from 9 s (bands at 103 k-points) to 18 s (bands at 54 k-points) on 16 vCPUs, summing to 39 s.", "Together these used 49 vCPU-minutes."]}}